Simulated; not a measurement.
{"formula": "Sb3Se4", "space_group": "R-3m", "property": "surface energy and work function", "of": {"face": "(0 1 -1 2)", "termination": "Se, with Se at 0.56 Å and Sb at 0.98 Å beneath it as cut"}, "method": {"name": "r²SCAN+rVV10 on a slab", "program": "dft", "known_error": "In our r²SCAN tests, work functions were 0.2 eV too low on average and up to 0.7 (37 faces of 16 crystals), and five elements' mean surface energies within 21% of measurement; compounds' are untested."}, "notes": ["The surface stress is rough: in our test on one face of a metal, it went from 0.8 to 1.9 N/m with the mesh and the thickness.", "Layers, chains or molecules can stay where the learned potential left them, with forces under the limit, so the outer atoms' moves are unsure.", "The cut breaks 15.1 Sb–Se (2.79 to 3.07 Å) bonds per nm², for the two new faces together.", "The slab is bare and stoichiometric. A learned potential (PET-OMat) chose its cut and starting positions, from which r²SCAN+rVV10 relaxed it. A reconstruction may have been missed, and no other thickness was tried.", "The values leave out spin–orbit coupling."], "values": {"surface_energy_J_per_m2": 0.29, "work_function_eV": 4.45, "tensile_surface_stress_averaged_over_directions_N_per_m": 0.7, "outer_atoms_move_out_from_slab_middle_A": {"Se": -0.02}}, "structure": {"cell": {"a": 4.199, "c": 37.201}, "sites": [["Sb", "3a", 0, 0, 0], ["Sb", "6c", 0, 0, 0.4272], ["Se", "6c", 0, 0, 0.1311], ["Se", "6c", 0, 0, 0.2902]], "relaxed_in": "r²SCAN+rVV10", "starting_structure": "a guess, made by putting other elements into another crystal's structure, and relaxing or resizing it with learned potentials", "slab": {"atoms": 28, "thickness_A": 14.3, "surface_cell": {"a": 4.2, "b": 12.63, "gamma": 90.0}}}, "ground_state": {"method": "r²SCAN+rVV10", "program": "dft", "energy_above_hull_meV_per_atom": 103, "magnetic_order": "none"}, "run_times": {"this_property": ["The learned potential PET-OMat, first guess at the structure, which DFT may not use (7 atoms): 10 s on 4 vCPUs (Intel Xeon).", "The learned potential PET-OMat, screening and relaxations of candidate slabs, 3 runs (at most 112 atoms): from 61 s (1 face) to 3.4 min (15 faces) on 16 vCPUs (AMD EPYC), summing to 5.5 min.", "r²SCAN+rVV10 relaxation in a fixed cell, 4 runs (cell with vacuum): from 7 s (7 atoms, 81 k-points, 6 steps) to 1.7 min (28 atoms, 27 k-points, 10 steps) on 16 vCPUs (AMD EPYC), summing to 4.5 min.", "r²SCAN+rVV10 single point (7 atoms, 169 k-points, cell with vacuum): 8 s on 4 vCPUs (AMD EPYC).", "r²SCAN+rVV10 single point, 6 runs: from 16 s (7 atoms, 1,014 k-points) to 52 s (28 atoms, 65 k-points, cell with vacuum) on 16 vCPUs (AMD EPYC), summing to 3.2 min.", "Together these used 3.6 vCPU-hours.", "These runs were for 4 cuts of its faces together."]}}